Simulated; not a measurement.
{"formula": "Ti8RhPd3", "space_group": "P4/mmm", "property": "optical response and colour of a metal", "method": {"name": "r²SCAN", "program": "dft", "known_error": "In our tests on 21 metals, its reflectance near 633 nm missed the measured one by 4 percentage points in the median, but by 19 to 28 in copper, TiN and AuAl₂, and in an earlier test by 38 in VN."}, "notes": ["The spectrum is that of independent particles, without local fields or spin–orbit coupling. The free electrons' damping isn't calculated, but taken as 0.1 eV. The transitions between bands are smeared by 0.1 eV, and their lifetimes, which would smooth peaks and dips, are left out.", "A reflectance is a flat surface's at normal incidence, and the colour is that of its mirror reflection in daylight. They and ε are means over polarisations. The film is free-standing and has that mean ε, and the sunlight is AM1.5G. The sphere is far smaller than the wavelength, and a value for a range is a mean over photon energy.", "The lowest plasmon is taken as the first energy at which ε₁ rises through zero with an ε₂ under 2, or under 5 if that zero is sharp. The strongest peak of energy loss can lie far higher. Over 8 eV ε₁ often grazes zero, so the plasmon can be many eV wide, and another zero could have counted. Its energy hasn't been tested against measurement."], "values": {"unscreened_plasma_energy_of_free_electrons_eV": 3.92, "least_unscreened_plasma_energy_over_polarisations_eV": 2.66, "polarisation_of_plasmon_and_onset": "across c", "lowest_plasmon_eV": 11.14, "interband_onset_eV": null, "reflectance_percent": {"450 nm": 56, "550 nm": 62, "633 nm": 62, "650 nm": 62}, "permittivity_at_633_nm": {"ε1": -4.2, "ε2": 30}, "interband_ε2": {"0.5 eV": 56, "0.75 eV": 43, "1 eV": 37, "1.25 eV": 35, "1.5 eV": 35, "2 eV": 29, "3 eV": 12, "5 eV": 10}, "plasmonic_quality_−ε1/ε2_at_633_nm": 0.14, "colour_CIELAB": {"L*": 83, "a*": -1, "b*": 5, "C*": 5}, "sunlight_absorbed_by_an_opaque_piece_percent": 39, "daylight_through_a_10_nm_film_percent": 18, "width_of_hyperbolic_range_eV": 0.0, "absorption_of_a_small_sphere_in_water_um2_per_um3": {"400 to 700 nm": 15, "700 to 1350 nm": 3.9}, "mean_interband_ε2_from_800_to_2500_nm": 40}, "structure": {"cell": {"a": 3.084, "c": 19.877}, "sites": [["Ti", "2g", 0, 0, 0.1656], ["Ti", "2g", 0, 0, 0.3308], ["Ti", "2h", 0.5, 0.5, 0.0791], ["Ti", "2h", 0.5, 0.5, 0.4174], ["Rh", "1a", 0, 0, 0], ["Pd", "1b", 0, 0, 0.5], ["Pd", "2h", 0.5, 0.5, 0.2481]], "relaxed_in": "r²SCAN", "starting_structure": "a guess, made by putting other elements into another crystal's structure, and relaxing or resizing it with learned potentials"}, "ground_state": {"method": "r²SCAN", "program": "dft", "energy_above_hull_meV_per_atom": 4, "magnetic_order": "none"}, "notes_on_the_results": {"notes": ["The free electrons' plasma energy is 3.92 eV (4.4 across c and 2.7 along c). The plasmon is given for light polarised across c, where the crystal conducts best. That polarisation's ε₁ first rises through zero at 0.85 eV, but with an ε₂ of 43 that is too damped to count as a plasmon. The lowest zero that is sharp, or has little loss, is the plasmon at 11.14 eV.", "Up to 8 eV, the mean ε₂ of the transitions between bands has a local peak of 15 at 4.0 eV. For light polarised across c, the ε₂ of the transitions between bands is already over 1 at 0.3 eV, the lowest energy that is looked at, so no onset is given. A clear window, in which it stays under 1 just above the plasmon, is looked for only where the plasmon lies under 5 eV.", "At 633 nm, by axis, ε is −7.5 + 33i across c and 2.6 + 24i along c. Depending on the polarisation, it reflects 66% across c and 55% along c, a contrast of 11 points.", "The absorption of a small sphere of it in water has no strong, clear peak between 0.5 and 5 eV, but rises to 48 μm² per μm³ by 5 eV. The sphere's plasmon needs ε₁ near −3.5 and a small ε₂.", "From 1.62 eV to 3.25 eV, ε₁ is negative for one polarisation and positive for another, and that is the widest of several such stretches. But to count as hyperbolic it has to be larger in size than ε₂ in both, and no such range is 0.05 eV wide. Within that stretch it comes nearest at 1.88 eV, where ε is −6.2 + 35i across c and 3.3 + 24i along c."]}, "run_times": {"this_property": ["r²SCAN single point with independent-particle optics (12 atoms, 392 k-points, 205 bands, k·p interpolation between the k-points): 2.8 min on 4 vCPUs (AMD EPYC)."]}}